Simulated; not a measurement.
{"material": "amorphous SiO₂/largely crystalline HfO₂ with an oxide layer of 75% Sn and 25% W", "family": "dipole layers between amorphous silica and largely crystalline hafnia", "design": {"dopant": "Sn", "codopant": "W", "share": 25}, "added_cations_1e14_per_cm2": {"Sn": 5.44, "W": 1.81}, "method": "Learned potentials made this structure. NEP89 quenched the two films, and PET-MAD relaxed them, and then, with every mass set to 25 u, melted the middle of the stack at 5000 K, held it at 3200 K for 4.5 ps, cooled it to 1400 K in 9 ps and then to 100 K, and relaxed it. r²SCAN at 500 eV (PAW, Γ point, dipole correction) then relaxed it for up to 12 steps, towards 0.12 eV/Å. Atoms tagged 0 stayed where the potentials put them, and those tagged 2 moved as one body. The undoped stacks' and crystalline oxides' values were calculated beforehand in the DFT code, with the same PAW files. A threshold shift is the vacuum step of a blank, which is the same stack with a layer of HfO₂, less this stack's.", "check_against_measurements": "This method missed its check: for six elements, differences between mean shifts were 0.32 V off, where 0.25 was allowed and predicting no change gives 0.44. That supports a large change's direction, and not its size. The other quantities are unchecked. No measured shift was compared for Sn. No measured shift was compared for W.", "limits": "There is no silicon channel, gate metal or fixed charge, and the layer was put at the interface by hand. The potentials have no explicit long-range electrostatics. PET-MAD's energies favour large dipoles more than r²SCAN's do, so it probably exaggerates differences between layers. The slab's free faces can set its gap. The melt's height is fixed by an assumed volume for each oxide, which the added thickness mostly repeats.", "note": "This is one small glass. Its step scatters from glass to glass by 0.6 to 1.2 V, depending on the layer, so only the mean of many is a prediction. A state's shares are as the DFT code divides it among the atoms, and another division would give other shares.", "zero_of_the_shifts": "The blank only adds HfO₂ to HfO₂, which should shift nothing, yet its vacuum step lies 0.26 ± 0.05 V from that of the stack with no layer, for an unknown cause. So the zero of these shifts is unsure by about that much, and those from the blank were mostly more negative than the measured ones. This layer's mean shift is negative from the blank and positive from the stack with no layer, so the calculation doesn't show which way it moves a threshold.", "threshold_shift_of_all_cells_V": {"mean": -0.111, "standard_error": 0.076, "cells": 116, "mean_from_the_stack_with_no_layer": 0.153}, "r2SCAN": {"vacuum_step_hafnia_less_silica_eV": -1.677, "slab_gap_eV": 3.147, "highest_filled_state_shares": {"O": 0.94, "Si": 0.0, "Hf": 0.05, "Sn": 0.01, "W": 0.0}, "lowest_empty_state_shares": {"O": 0.4, "Si": 0.01, "Hf": 0.04, "Sn": 0.06, "W": 0.49}, "threshold_shift_V": -0.019, "largest_force_left_eV_per_angstrom": 0.111, "dopants": {"Sn": {"effective_coordination_number": 4.89, "oxygen_bond_angstrom": 2.015, "share_of_its_oxygens_on_Si": 0.12, "share_of_its_oxygens_on_Hf": 0.67}, "W": {"effective_coordination_number": 4.66, "oxygen_bond_angstrom": 1.854, "share_of_its_oxygens_on_Si": 0.1, "share_of_its_oxygens_on_Hf": 0.5}}, "Si_O_Si_bridges": 46, "oxygens_on_one_Si": 4, "O_O_bonds": 0}, "structure_from_the_learned_potentials": {"cell_angstrom": [10.5, 10.5, 30.0], "elements": "O O O O O Si Si O O O O O O O Si O O Si O O O Si Si Si Si O O Si O O O Si O Si O O O O O O O Si O O O Si O Si O O Si Si O O Si O Si O O Si Si O O O Si O Si O O Si O Si O O O O Hf Hf O Hf Hf O O O O O O O O Hf O O Hf Hf O Hf O Hf Hf O O O Hf O Hf Hf O Hf O Hf O O O O Hf O Hf Hf O Hf O Hf O Hf O O O O O O O O O O O O O O O Hf Hf Hf O O O O Sn Sn O O O Sn W W O O O O Sn O O O O O O O O Sn O Sn", "tags": "00010000110000011110000101110100111110010010011010111110110100111001111021121221221111122221212221111121122211212212122211121112221211222121211211111111111111111111111111", "positions_angstrom": [[8.595, 2.858, 5.396], [7.49, 2.323, 7.706], [4.572, 2.184, 7.991], [4.374, 6.342, 12.263], [8.938, 7.068, 8.647], [7.246, 3.088, 6.297], [4.482, 1.883, 6.401], [7.182, 4.684, 6.58], [7.853, 3.019, 11.898], [4.638, 0.211, 9.696], [0.291, 10.341, 8.06], [3.583, 8.041, 5.944], [9.866, 8.601, 6.354], [5.073, 6.066, 6.508], [10.054, 2.414, 5.998], [5.774, 2.795, 13.395], [1.808, 5.832, 12.175], [4.487, 1.814, 9.601], [3.069, 2.301, 10.274], [5.875, 2.416, 5.717], [7.478, 7.368, 6.546], [3.532, 6.531, 6.548], [8.811, 2.454, 8.628], [4.484, 7.955, 12.011], [6.568, 6.095, 7.083], [8.83, 3.742, 9.541], [2.307, 9.856, 10.642], [2.712, 2.361, 11.888], [2.935, 6.519, 8.069], [3.395, 5.032, 10.171], [10.207, 0.818, 5.66], [3.209, 9.513, 6.532], [3.411, 3.757, 12.452], [9.054, 8.431, 11.38], [10.08, 7.202, 11.62], [9.163, 0.788, 14.341], [8.97, 1.144, 9.542], [2.65, 5.409, 5.734], [6.499, 6.269, 8.704], [5.656, 2.367, 10.639], [4.184, 0.282, 6.156], [2.167, 3.931, 6.275], [0.946, 5.744, 9.736], [8.343, 9.506, 8.173], [10.048, 2.59, 7.608], [7.706, 6.68, 9.691], [3.322, 0.958, 12.48], [9.527, 10.202, 9.07], [7.727, 5.536, 10.841], [0.786, 3.398, 5.572], [3.278, 5.246, 11.784], [2.445, 10.055, 12.279], [9.876, 9.444, 10.431], [4.32, 8.224, 10.397], [0.448, 5.876, 11.296], [2.064, 4.099, 7.91], [3.573, 9.492, 9.682], [3.31, 8.774, 12.777], [1.741, 9.798, 5.936], [8.589, 4.19, 11.062], [8.673, 8.107, 7.378], [3.147, 9.31, 8.134], [9.998, 4.622, 11.708], [5.87, 8.526, 12.604], [6.968, 9.616, 13.082], [3.262, 2.797, 5.871], [2.335, 5.307, 8.981], [7.676, 8.015, 10.593], [6.726, 0.576, 12.379], [6.488, 2.138, 12.028], [8.466, 9.086, 12.73], [0.245, 10.005, 6.47], [4.008, 2.77, 24.537], [7.093, 1.105, 19.149], [2.331, 5.338, 16.474], [1.567, 2.769, 24.598], [8.927, 1.085, 20.474], [2.716, 4.519, 24.172], [9.216, 8.018, 22.583], [1.163, 9.742, 19.176], [0.128, 6.268, 23.073], [9.257, 9.774, 24.534], [4.963, 6.326, 20.92], [2.291, 6.873, 20.748], [7.786, 3.803, 14.888], [8.011, 9.776, 20.648], [2.549, 2.284, 20.432], [9.256, 2.773, 24.536], [6.815, 2.771, 24.591], [2.715, 1.018, 24.171], [6.496, 1.021, 22.773], [10.454, 8.083, 18.913], [7.962, 4.52, 24.165], [1.06, 2.756, 19.223], [1.567, 9.767, 24.596], [0.13, 2.77, 23.067], [9.219, 1.027, 22.58], [3.83, 4.72, 20.302], [4.006, 1.021, 20.499], [5.254, 9.732, 20.807], [4.798, 4.084, 18.678], [3.654, 6.264, 18.748], [2.715, 8.017, 24.174], [2.0, 0.071, 17.463], [1.444, 6.54, 19.054], [5.378, 6.271, 23.063], [6.492, 4.521, 22.774], [7.963, 8.02, 24.165], [5.018, 8.829, 18.354], [9.144, 3.772, 16.554], [3.968, 1.021, 22.586], [10.087, 6.217, 20.755], [6.816, 6.271, 24.589], [4.009, 9.773, 24.543], [9.218, 8.103, 20.499], [3.967, 8.025, 22.586], [3.874, 8.023, 20.143], [7.965, 1.021, 24.163], [1.244, 1.02, 22.782], [0.131, 9.768, 23.067], [9.892, 3.881, 18.629], [9.154, 4.382, 20.492], [7.88, 2.809, 20.695], [5.378, 2.77, 23.064], [8.996, 1.841, 16.966], [2.396, 8.24, 18.566], [10.374, 2.767, 20.991], [1.242, 4.521, 22.786], [1.569, 6.268, 24.604], [4.011, 6.271, 24.54], [10.481, 9.703, 20.955], [6.816, 9.771, 24.591], [6.365, 1.678, 15.92], [1.862, 4.608, 19.595], [9.213, 4.526, 22.581], [3.965, 4.524, 22.584], [9.257, 6.27, 24.545], [6.115, 6.807, 16.928], [1.244, 8.015, 22.785], [6.475, 3.09, 19.14], [5.377, 9.771, 23.068], [5.472, 8.768, 16.292], [1.158, 2.419, 12.356], [6.494, 8.022, 22.774], [7.325, 9.6, 17.205], [10.451, 0.968, 19.112], [8.025, 0.493, 15.939], [0.476, 1.383, 13.942], [2.056, 2.602, 17.525], [7.098, 3.926, 17.312], [1.055, 10.173, 13.065], [2.101, 3.544, 15.751], [6.098, 3.301, 15.144], [3.359, 1.089, 16.861], [6.812, 9.665, 14.721], [7.621, 7.698, 19.286], [0.182, 3.438, 15.177], [2.735, 9.915, 20.399], [7.556, 6.102, 18.0], [2.081, 1.571, 15.135], [5.166, 4.842, 15.375], [4.334, 1.198, 18.402], [9.167, 5.793, 16.973], [4.048, 7.599, 15.77], [7.411, 4.979, 19.65], [4.06, 2.722, 15.981], [5.146, 2.806, 20.856], [4.222, 5.932, 16.836], [4.288, 10.396, 15.924], [6.651, 9.616, 19.177]]}, "structure_after_r2SCAN": {"cell_angstrom": [10.5, 10.5, 30.0], "elements": "O O O O O Si Si O O O O O O O Si O O Si O O O Si Si Si Si O O Si O O O Si O Si O O O O O O O Si O O O Si O Si O O Si Si O O Si O Si O O Si Si O O O Si O Si O O Si O Si O O O O Hf Hf O Hf Hf O O O O O O O O Hf O O Hf Hf O Hf O Hf Hf O O O Hf O Hf Hf O Hf O Hf O O O O Hf O Hf Hf O Hf O Hf O Hf O O O O O O O O O O O O O O O Hf Hf Hf O O O O Sn Sn O O O Sn W W O O O O Sn O O O O O O O O Sn O Sn", "tags": "00010000110000011110000101110100111110010010011010111110110100111001111021121221221111122221212221111121122211212212122211121112221211222121211211111111111111111111111111", "positions_angstrom": [[8.595, 2.858, 5.396], [7.49, 2.323, 7.706], [4.572, 2.184, 7.991], [4.402, 6.371, 12.256], [8.938, 7.068, 8.647], [7.246, 3.088, 6.297], [4.482, 1.883, 6.401], [7.182, 4.684, 6.58], [8.019, 2.943, 11.767], [4.693, 0.207, 9.681], [0.291, 10.341, 8.06], [3.583, 8.041, 5.944], [9.866, 8.601, 6.354], [5.073, 6.066, 6.508], [10.054, 2.414, 5.998], [5.931, 2.862, 13.19], [1.835, 5.871, 12.187], [4.58, 1.81, 9.566], [3.201, 2.37, 10.231], [5.875, 2.416, 5.717], [7.478, 7.368, 6.546], [3.532, 6.531, 6.548], [8.811, 2.454, 8.628], [4.516, 7.985, 11.998], [6.568, 6.095, 7.083], [8.876, 3.794, 9.469], [2.346, 9.894, 10.62], [2.796, 2.386, 11.806], [2.935, 6.519, 8.069], [3.393, 5.037, 10.182], [10.207, 0.818, 5.66], [3.209, 9.513, 6.532], [3.393, 3.801, 12.508], [9.09, 8.42, 11.35], [10.112, 7.205, 11.622], [9.226, 0.946, 14.024], [8.97, 1.146, 9.546], [2.65, 5.409, 5.734], [6.499, 6.269, 8.704], [5.796, 2.404, 10.497], [4.184, 0.282, 6.156], [2.167, 3.931, 6.275], [0.963, 5.769, 9.737], [8.343, 9.506, 8.173], [10.048, 2.59, 7.608], [7.713, 6.67, 9.686], [3.414, 0.999, 12.406], [9.527, 10.202, 9.07], [7.764, 5.526, 10.836], [0.786, 3.398, 5.572], [3.299, 5.288, 11.785], [2.507, 10.108, 12.249], [9.913, 9.429, 10.407], [4.339, 8.231, 10.384], [0.484, 5.892, 11.296], [2.064, 4.099, 7.91], [3.606, 9.506, 9.666], [3.356, 8.82, 12.756], [1.741, 9.798, 5.936], [8.667, 4.199, 11.004], [8.673, 8.107, 7.378], [3.147, 9.31, 8.134], [10.054, 4.628, 11.687], [5.917, 8.541, 12.573], [7.024, 9.664, 12.94], [3.262, 2.797, 5.871], [2.335, 5.307, 8.981], [7.697, 8.006, 10.587], [6.785, 0.565, 12.154], [6.619, 2.142, 11.875], [8.521, 9.097, 12.688], [0.245, 10.005, 6.47], [4.304, 3.202, 24.102], [7.333, 1.504, 18.735], [2.659, 5.552, 15.884], [1.863, 3.201, 24.163], [9.171, 1.513, 20.061], [3.012, 4.95, 23.737], [9.512, 8.45, 22.148], [1.423, 10.154, 18.812], [0.424, 6.7, 22.638], [9.553, 10.205, 24.099], [5.306, 6.737, 20.479], [2.671, 7.049, 20.468], [8.045, 3.924, 14.426], [8.287, 10.188, 20.244], [2.696, 2.542, 19.942], [9.552, 3.205, 24.101], [7.111, 3.202, 24.156], [3.011, 1.45, 23.736], [6.792, 1.453, 22.338], [10.697, 8.504, 18.499], [8.258, 4.952, 23.73], [1.281, 3.138, 18.704], [1.862, 10.199, 24.162], [0.425, 3.202, 22.633], [9.515, 1.459, 22.145], [4.076, 5.187, 19.901], [4.226, 1.423, 20.063], [5.529, 10.156, 20.427], [5.036, 4.551, 18.15], [3.837, 6.642, 18.362], [3.011, 8.449, 23.739], [2.179, 0.427, 17.09], [1.679, 6.903, 18.806], [5.673, 6.703, 22.628], [6.788, 4.953, 22.339], [8.259, 8.451, 23.731], [5.258, 9.153, 18.068], [9.36, 4.061, 16.077], [4.264, 1.453, 22.151], [10.408, 6.624, 20.302], [7.112, 6.703, 24.154], [4.305, 10.205, 24.108], [9.487, 8.52, 20.082], [4.263, 8.456, 22.152], [4.141, 8.414, 19.803], [8.261, 1.453, 23.728], [1.54, 1.451, 22.347], [0.427, 10.2, 22.632], [10.118, 4.287, 18.172], [9.411, 4.779, 20.048], [8.114, 3.236, 20.266], [5.674, 3.202, 22.63], [9.288, 2.138, 16.539], [2.629, 8.605, 18.349], [10.624, 3.201, 20.546], [1.538, 4.953, 22.351], [1.864, 6.7, 24.169], [4.307, 6.703, 24.105], [10.747, 10.12, 20.549], [7.112, 10.203, 24.156], [6.555, 1.887, 15.727], [2.118, 4.944, 19.141], [9.509, 4.958, 22.146], [4.26, 4.956, 22.149], [9.553, 6.702, 24.11], [6.349, 7.079, 16.599], [1.54, 8.447, 22.35], [6.708, 3.484, 18.692], [5.673, 10.203, 22.633], [5.61, 8.99, 16.018], [1.209, 2.428, 12.074], [6.789, 8.453, 22.34], [7.618, 9.822, 16.939], [10.656, 1.364, 18.704], [8.203, 0.741, 15.687], [0.541, 1.554, 13.736], [2.276, 2.981, 17.027], [7.32, 4.136, 16.819], [1.132, 10.263, 13.043], [2.361, 3.797, 15.154], [6.363, 3.508, 14.89], [3.562, 1.401, 16.438], [6.91, 9.871, 14.551], [7.887, 8.052, 18.946], [0.392, 3.651, 14.715], [3.004, 10.295, 20.063], [7.904, 6.564, 17.574], [2.253, 1.786, 14.773], [5.489, 5.078, 15.023], [4.554, 1.555, 17.978], [9.371, 6.109, 16.418], [4.258, 7.774, 15.52], [7.685, 5.342, 19.131], [4.288, 2.952, 15.511], [5.343, 3.271, 20.366], [4.498, 6.05, 16.536], [4.421, 10.609, 15.586], [6.889, 10.012, 18.83]]}, "run_times": ["melt and quench of 2 cells with the learned potential PET-MAD, 64 runs (170 atoms): 2,104 to 5,144 s each on 4 vCPUs (AMD EPYC, Intel Xeon).", "r²SCAN relaxation, 128 runs (170 atoms): 124 to 938 s each on 16 vCPUs (AMD EPYC, Intel Xeon).", "HSE06 single point, 3 runs (170 atoms): 432 to 1,078 s each on 16 vCPUs (AMD EPYC, Intel Xeon)."]}